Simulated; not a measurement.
{"formula": "Zr2TeSe3", "space_group": "C2/m", "property": "band gap", "method": {"name": "HSE06, without phonons or spin–orbit coupling, but for the values that name the coupling", "program": "dft", "known_error": "In our tests on 27 semiconductors to which it gave under 1 eV, HSE06 missed the measured gap by 0.2 eV on average."}, "notes": ["The change that spin–orbit coupling makes to the gap is from HSE06 made self-consistent with it.", "In our tests on 16 gaps under 4 eV, HSE06 with the coupling was 0.2 eV narrower than measured on average, and it can be 1 eV narrower in an ionic crystal.", "Coordinates of k are in the reciprocal axes of the conventional cell."], "caution": "Some of these results are doubtful; see the notes after them.", "values": {"band_gap_eV": 0.37, "gap_type": "indirect", "valence_top_at": "Γ", "conduction_bottom_at": "zone-boundary point k = (0.5, 0.5, 0)", "least_direct_gap_eV": 0.45, "least_direct_gap_at": "Γ", "band_gap_with_spin_orbit_eV": 0.23, "least_direct_gap_with_spin_orbit_eV": 0.33}, "structure": {"cell": {"a": 14.427, "b": 3.84, "c": 13.296, "beta": 117.56}, "sites": [["Zr", "4i", 0.2463, 0, 0.1213], ["Zr", "4i", 0.2526, 0, 0.6242], ["Te", "4i", 0.1077, 0, 0.7196], ["Se", "4i", 0.1287, 0, 0.23], ["Se", "4i", 0.3715, 0, 0.0186], ["Se", "4i", 0.3705, 0, 0.5177]], "relaxed_in": "r²SCAN+rVV10", "starting_structure": "a calculated one from the Alexandria database"}, "ground_state": {"method": "r²SCAN+rVV10", "program": "dft", "energy_above_hull_meV_per_atom": 6, "band_gap_eV": 0.1, "band_gap_with_spin_orbit_eV": 0.0, "magnetic_order": "none"}, "notes_on_the_results": {"notes": ["In so narrow a gap the coupling may have inverted the bands, which this calculation doesn't check.", "The remaining notes are on the crystal's structure and ground state.", "Spin–orbit coupling takes the ground state's density of states at the Fermi level from 0.00 to 0.03 per eV per atom."]}, "run_times": {"this_property": ["HSE06 single point with band energies, 6 runs (12 atoms): from 24 s (24 k-points, bands at 5 k-points) to 48 s (54 k-points, bands at 5 k-points) on 16 vCPUs (AMD EPYC), summing to 3.4 min.", "HSE06+SOC single point with band energies, 3 runs (12 atoms, 30 k-points): from 3.2 min to 5.4 min (both of those: bands at 5 k-points) on 16 vCPUs (AMD EPYC), summing to 12 min.", "Together these used 4.1 vCPU-hours."]}}